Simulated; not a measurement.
{"formula": "C12H16Cl6N2O3", "space_group": "P2/c", "property": "electric field gradients and quadrupole couplings", "method": {"name": "r²SCAN+rVV10", "program": "dft", "known_error": "In our tests on 74 crystals, 83 quadrupole couplings of various elements lay typically 10% from the measured ones, and within 25% four times in five, though small ones can be far off."}, "notes": ["The gradients are for atoms at rest. Vzz is the tensor's principal value of largest size. A coupling is the size of eQVzz/h, for the isotope's tabulated quadrupole moment Q (Stone, IAEA, INDC(NDS)-0833, 2021). A site's number counts its element's sites in the structure's order.", "Our tests had no ²H, and no ¹⁴N in a molecule. Where water or a CH₃, NH₃ or NH₄ group turns, a measured coupling is an average, and can be far smaller.", "The remaining notes are on the crystal's structure and ground state.", "In a crystal of molecules, the gap in r²SCAN+rVV10 was typically 35 to 45% narrower than by G₀W₀ in our tests."], "caution": "Some of these results are doubtful; see the notes after them.", "values": {"sites": {"C1": {"Vzz_1e21_V_per_m2": -2.5, "asymmetry": 0.45}, "C2": {"Vzz_1e21_V_per_m2": 2.49, "asymmetry": 0.3}, "C3": {"Vzz_1e21_V_per_m2": -3.01, "asymmetry": 0.78}, "C4": {"Vzz_1e21_V_per_m2": -3.17, "asymmetry": 0.77}, "C5": {"Vzz_1e21_V_per_m2": 2.39, "asymmetry": 0.23}, "C6": {"Vzz_1e21_V_per_m2": 1.8, "asymmetry": 0.47}, "H1": {"Vzz_1e21_V_per_m2": 3.58, "asymmetry": 0.12, "isotope": "2H", "quadrupole_coupling_size_MHz": 0.247, "highest_NQR_line_MHz": 0.193}, "H2": {"Vzz_1e21_V_per_m2": 3.33, "asymmetry": 0.13, "isotope": "2H", "quadrupole_coupling_size_MHz": 0.23, "highest_NQR_line_MHz": 0.18}, "H3": {"Vzz_1e21_V_per_m2": 3.66, "asymmetry": 0.1, "isotope": "2H", "quadrupole_coupling_size_MHz": 0.253, "highest_NQR_line_MHz": 0.196}, "H4": {"Vzz_1e21_V_per_m2": 2.59, "asymmetry": 0.04, "isotope": "2H", "quadrupole_coupling_size_MHz": 0.179, "highest_NQR_line_MHz": 0.136}, "H5": {"Vzz_1e21_V_per_m2": 2.61, "asymmetry": 0.06, "isotope": "2H", "quadrupole_coupling_size_MHz": 0.181, "highest_NQR_line_MHz": 0.138}, "H6": {"Vzz_1e21_V_per_m2": 1.67, "asymmetry": 0.05, "isotope": "2H", "quadrupole_coupling_size_MHz": 0.115, "highest_NQR_line_MHz": 0.088}, "H7": {"Vzz_1e21_V_per_m2": 2.8, "asymmetry": 0.1, "isotope": "2H", "quadrupole_coupling_size_MHz": 0.194, "highest_NQR_line_MHz": 0.15}, "H8": {"Vzz_1e21_V_per_m2": 2.87, "asymmetry": 0.07, "isotope": "2H", "quadrupole_coupling_size_MHz": 0.198, "highest_NQR_line_MHz": 0.152}, "O1": {"Vzz_1e21_V_per_m2": -13.1, "asymmetry": 0.83, "isotope": "17O", "quadrupole_coupling_size_MHz": 8.09, "highest_NQR_line_MHz": 2.2}, "O2": {"Vzz_1e21_V_per_m2": -13.0, "asymmetry": 0.81, "isotope": "17O", "quadrupole_coupling_size_MHz": 8.04, "highest_NQR_line_MHz": 2.2}, "N": {"Vzz_1e21_V_per_m2": 3.5, "asymmetry": 0.49, "isotope": "14N", "quadrupole_coupling_size_MHz": 1.73, "highest_NQR_line_MHz": 1.51}, "Cl1": {"Vzz_1e21_V_per_m2": -3.18, "asymmetry": 0.51, "Vzz_axis": "at 73° to the line to its nearest atom, an H", "isotope": "35Cl", "quadrupole_coupling_size_MHz": 6.27, "highest_NQR_line_MHz": 3.27}, "Cl2": {"Vzz_1e21_V_per_m2": 36.4, "asymmetry": 0.11, "Vzz_axis": "towards a neighbouring C", "isotope": "35Cl", "quadrupole_coupling_size_MHz": 72.0, "highest_NQR_line_MHz": 36.1}, "Cl3": {"Vzz_1e21_V_per_m2": 35.8, "asymmetry": 0.15, "Vzz_axis": "towards a neighbouring C", "isotope": "35Cl", "quadrupole_coupling_size_MHz": 70.7, "highest_NQR_line_MHz": 35.5}}}, "structure": {"cell": {"a": 14.857, "b": 5.173, "c": 12.913, "beta": 109.17}, "sites": [["C", "4g", 0.2539, 0.2292, 0.0959], ["C", "4g", 0.2887, 0.0845, 0.1908], ["C", "4g", 0.3149, 0.3901, 0.0636], ["C", "4g", 0.3847, 0.0978, 0.252], ["C", "4g", 0.4113, 0.3964, 0.1239], ["C", "4g", 0.4482, 0.2493, 0.2189], ["H", "4g", 0.0196, 0.4503, 0.201], ["H", "4g", 0.0899, 0.1052, 0.3128], ["H", "4g", 0.1172, 0.149, 0.7691], ["H", "4g", 0.1188, 0.3847, 0.0358], ["H", "4g", 0.1213, 0.066, 0.0602], ["H", "4g", 0.1441, 0.1648, 0.9477], ["H", "4g", 0.2413, 0.037, 0.7176], ["H", "4g", 0.4584, 0.4806, 0.5973], ["O", "2e", 0, 0.3354, 0.25], ["O", "4g", 0.1366, 0.0361, 0.8333], ["N", "4g", 0.1542, 0.2134, 0.0314], ["Cl", "4g", 0.0715, 0.289, 0.6046], ["Cl", "4g", 0.27, 0.4144, 0.45], ["Cl", "4g", 0.4239, 0.0786, 0.8723]], "relaxed_in": "r²SCAN+rVV10", "starting_structure": "a measured one from the Crystallography Open Database"}, "ground_state": {"method": "r²SCAN+rVV10", "program": "dft", "energy_above_hull_meV_per_atom": 174, "magnetic_order": "none"}, "notes_on_the_results": {"notes": ["By Löwdin's projections, Cl1's p orbital along the axis of Vzz holds 1.94 electrons, and the two across it 1.86 each on average; Cl2's p orbital along the axis of Vzz holds 1.25 electrons, and the two across it 1.93 each on average; Cl3's p orbital along the axis of Vzz holds 1.27 electrons, and the two across it 1.93 each on average. These counts move charge from anions to cations, so they compare only between sites with like neighbours, and to about 0.03 electron. In our tests such counts followed large changes of a gradient, but not always those of about 10%.", "Where the asymmetry is near 1, Vzz's sign and axis say little."]}, "run_times": {"this_property": ["r²SCAN+rVV10 single point with electric field gradients (78 atoms, 48 k-points): 41 s on 16 vCPUs (Intel Xeon).", "r²SCAN+rVV10 single point (78 atoms, 48 k-points): 41 s on 16 vCPUs (AMD EPYC).", "Together these used 22 vCPU-minutes."]}}